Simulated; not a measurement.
{"material": "amorphous Ba₀.₆In₀.₄O₁.₂ on 4H-SiC", "family": "amorphous insulators on GaN and silicon carbide", "design": {"channel": "4H-SiC", "host": "Ba", "guest": "In", "share": 0.4, "nitrogen": 0}, "what": "one cell of amorphous Ba₀.₆In₀.₄O₁.₂", "formula": "Ba27In18O54", "method": "Quenched from the melt with the learned potential PET-MAD, which also gave the vibrations, and relaxed with its cell in r²SCAN (our DFT code). The gap with vibrations is from one snapshot, so its difference from the gap at rest is noisy. A gap is at Γ. It passes over one filled level for every 20 anions, and up to as many empty ones that are spread over fewer than ten atoms. The optical permittivity is from r²SCAN in VASP.", "check_against_measurements": {"summary": "Barriers for holes were compared with 18 photoemission values from three groups, mostly of simple oxides on GaN. A change of insulator within one group's values was 0.63 eV off, against 1.03 eV for predicting no change, but among the metal oxides alone it was hardly better than predicting no change. Barriers for electrons failed the same check (1.6 eV off, no better than no change), and oxynitrides, the interface's own dipole and the other properties are unchecked.", "properties": {"barrier for holes": {"bar": "missed, with an error in a change of 0.63 eV, where 0.5 was allowed and predicting no change gives 1.03", "least_change_taken_as_resolved": "0.65 eV"}}, "failed": {"barrier for electrons": "an error in a change of 1.63 eV, against a bar of 0.50 and 1.60 for predicting no change"}}, "known_limit": "Against 12 measured cases on GaN and SiC, ten of this method's conduction edges were within about 0.8 eV, as often high as low. MgO's was about 3 eV too low, and that of an oxide of Al and Ti 1.5 eV too high. So a change in the barrier for electrons between insulators was no better than predicting none.", "caveats": ["By our own rule, a cell is partly crystallised if its cations' strongest Bragg peak is over half a perfect crystal's. Glassy ones have 0.15 to 0.4 of it, and some lie between.", "The hybrid's gaps of these glasses can miss those of real films by about 2 eV either way. Silica's is 9.9 eV against a measured 8.9 (Afanas'ev and Stesmans, 2000), and MgO's barriers on GaN are 2.3 eV for holes and 0.1 for electrons, against a measured 1.2 and 2.8 (Supardan and colleagues, 2019)."], "quench_ps": 13.8, "partly_crystallised": false, "density_g_cm3": 5.635, "optical_permittivity_zz": 3.701, "gap_ev": {"r2scan": 2.213, "hse06": 3.136, "dielectric_dependent_pbe0": 4.031, "dielectric_dependent_pbe0_with_vibrations": 3.906}, "cations": {"Ba": {"anions_around": 5.519, "median_bond_angstrom": 2.699}, "In": {"anions_around": 4.667, "median_bond_angstrom": 2.127}}, "largest_force_left_ev_angstrom": 0.053, "structure_from_learned_potential": {"lattice_angstrom": [[12.397, 0.0, 0.0], [0.0, 12.397, 0.0], [0.0, 0.0, 12.397]], "sites_fractional": [["O", 0.4489, 0.058, 0.8101], ["In", 0.8726, 0.8436, 0.9312], ["O", 0.182, 0.5761, 0.1775], ["O", 0.3352, 0.2539, 0.6245], ["Ba", 0.4973, 0.8068, 0.8771], ["In", 0.0999, 0.8426, 0.431], ["O", 0.2304, 0.0996, 0.9494], ["Ba", 0.367, 0.4777, 0.1085], ["O", 0.1765, 0.2406, 0.4612], ["O", 0.6555, 0.6648, 0.4586], ["Ba", 0.0892, 0.9696, 0.049], ["O", 0.8982, 0.4611, 0.8122], ["In", 0.6133, 0.8237, 0.4094], ["O", 0.3869, 0.0476, 0.2419], ["O", 0.3861, 0.0431, 0.5037], ["Ba", 0.7478, 0.3838, 0.684], ["Ba", 0.1873, 0.6456, 0.9698], ["Ba", 0.4259, 0.1023, 0.0475], ["O", 0.0763, 0.6256, 0.759], ["Ba", 0.2708, 0.6226, 0.377], ["O", 0.3647, 0.4214, 0.3934], ["O", 0.22, 0.744, 0.5626], ["In", 0.8849, 0.6187, 0.7455], ["Ba", 0.08, 0.2553, 0.0057], ["O", 0.991, 0.9095, 0.3111], ["O", 0.6222, 0.2009, 0.4569], ["In", 0.8716, 0.4238, 0.9822], ["O", 0.2473, 0.4702, 0.8599], ["O", 0.0034, 0.1228, 0.1339], ["In", 0.0761, 0.4439, 0.1882], ["In", 0.8274, 0.8809, 0.2723], ["O", 0.5005, 0.9141, 0.0448], ["Ba", 0.6566, 0.3275, 0.1199], ["O", 0.0661, 0.6706, 0.3997], ["O", 0.9976, 0.8125, 0.5655], ["O", 0.8186, 0.351, 0.4765], ["In", 0.2773, 0.3676, 0.5196], ["O", 0.6181, 0.8543, 0.5888], ["O", 0.4919, 0.5898, 0.2305], ["In", 0.8399, 0.1314, 0.1047], ["Ba", 0.4246, 0.7805, 0.1804], ["Ba", 0.8245, 0.9221, 0.5971], ["Ba", 0.0803, 0.8461, 0.7515], ["O", 0.4451, 0.8289, 0.3971], ["O", 0.8688, 0.7805, 0.7707], ["O", 0.728, 0.4631, 0.2682], ["In", 0.2393, 0.1128, 0.5562], ["O", 0.9263, 0.1197, 0.5284], ["Ba", 0.0391, 0.7293, 0.1992], ["Ba", 0.6674, 0.159, 0.8646], ["O", 0.1933, 0.3304, 0.1525], ["O", 0.0023, 0.425, 0.3421], ["O", 0.4635, 0.293, 0.1365], ["In", 0.2912, 0.0067, 0.8229], ["O", 0.0899, 0.3032, 0.7659], ["O", 0.8352, 0.2468, 0.9683], ["O", 0.0399, 0.4742, 0.9863], ["Ba", 0.5192, 0.1574, 0.6259], ["Ba", 0.2974, 0.6109, 0.7164], ["O", 0.7521, 0.1659, 0.6773], ["O", 0.7409, 0.9414, 0.4053], ["O", 0.1892, 0.5003, 0.5661], ["Ba", 0.3954, 0.8571, 0.6028], ["O", 0.7135, 0.809, 0.9698], ["O", 0.6634, 0.1023, 0.0774], ["In", 0.852, 0.3537, 0.2985], ["O", 0.7172, 0.486, 0.9966], ["Ba", 0.5644, 0.5197, 0.8616], ["In", 0.3247, 0.9536, 0.3623], ["O", 0.4134, 0.647, 0.9772], ["In", 0.0771, 0.4608, 0.8181], ["O", 0.5735, 0.3261, 0.795], ["O", 0.1756, 0.9969, 0.4431], ["In", 0.778, 0.1877, 0.5051], ["Ba", 0.3024, 0.2799, 0.8182], ["O", 0.6386, 0.8487, 0.2337], ["Ba", 0.6033, 0.0827, 0.3007], ["O", 0.2871, 0.8394, 0.8186], ["Ba", 0.3191, 0.2453, 0.2815], ["O", 0.8436, 0.7174, 0.2462], ["O", 0.7153, 0.5861, 0.7182], ["O", 0.021, 0.7821, 0.9887], ["O", 0.8328, 0.9544, 0.1165], ["O", 0.4858, 0.6673, 0.6977], ["Ba", 0.5617, 0.4842, 0.3846], ["Ba", 0.975, 0.1374, 0.7438], ["In", 0.6633, 0.9272, 0.0794], ["Ba", 0.016, 0.3615, 0.5428], ["O", 0.9512, 0.9856, 0.8776], ["Ba", 0.0225, 0.1131, 0.3446], ["In", 0.0755, 0.6462, 0.57], ["O", 0.9248, 0.3771, 0.1405], ["O", 0.1806, 0.0488, 0.7001], ["O", 0.7974, 0.1963, 0.2618], ["In", 0.6317, 0.6915, 0.6245], ["Ba", 0.6876, 0.6379, 0.1417], ["O", 0.2279, 0.8261, 0.2963], ["Ba", 0.8564, 0.5936, 0.4073], ["O", 0.9341, 0.5558, 0.5954]]}, "structure_after_r2scan": {"lattice_angstrom": [[11.994, -0.252, 0.007], [-0.252, 12.831, 0.389], [0.007, 0.389, 12.728]], "sites_fractional": [["O", 0.4441, 0.104, 0.8256], ["In", 0.8701, 0.8292, 0.9158], ["O", 0.1764, 0.5802, 0.176], ["O", 0.3437, 0.2375, 0.6074], ["Ba", 0.4935, 0.7984, 0.8895], ["In", 0.0935, 0.8497, 0.4111], ["O", 0.2173, 0.0987, 0.9459], ["Ba", 0.369, 0.4804, 0.1373], ["O", 0.1725, 0.2294, 0.4514], ["O", 0.6561, 0.6635, 0.4775], ["Ba", 0.0573, 0.9782, 0.0445], ["O", 0.8897, 0.4607, 0.816], ["In", 0.6195, 0.8159, 0.4176], ["O", 0.4032, 0.0448, 0.2496], ["O", 0.3811, 0.026, 0.5123], ["Ba", 0.7397, 0.3996, 0.6739], ["Ba", 0.1933, 0.6308, 0.9627], ["Ba", 0.4228, 0.0955, 0.051], ["O", 0.0809, 0.6205, 0.7534], ["Ba", 0.2631, 0.6206, 0.3805], ["O", 0.3793, 0.3938, 0.3588], ["O", 0.236, 0.7137, 0.5676], ["In", 0.887, 0.6135, 0.747], ["Ba", 0.1023, 0.2675, 0.0067], ["O", 0.9951, 0.9123, 0.2881], ["O", 0.63, 0.1667, 0.4639], ["In", 0.867, 0.4255, 0.9855], ["O", 0.2493, 0.4653, 0.8582], ["O", 0.0058, 0.1377, 0.1311], ["In", 0.0691, 0.4472, 0.1907], ["In", 0.8263, 0.8709, 0.263], ["O", 0.498, 0.9137, 0.042], ["Ba", 0.6471, 0.3268, 0.1304], ["O", 0.0593, 0.6814, 0.4038], ["O", 0.0161, 0.8241, 0.5625], ["O", 0.8147, 0.3525, 0.4777], ["In", 0.2948, 0.3437, 0.4915], ["O", 0.6234, 0.8503, 0.5911], ["O", 0.4905, 0.6038, 0.2501], ["In", 0.8352, 0.1456, 0.11], ["Ba", 0.4272, 0.7861, 0.1939], ["Ba", 0.8351, 0.9192, 0.5942], ["Ba", 0.091, 0.8459, 0.7577], ["O", 0.4504, 0.8303, 0.4034], ["O", 0.8704, 0.7701, 0.7646], ["O", 0.7128, 0.4607, 0.2748], ["In", 0.2329, 0.102, 0.5473], ["O", 0.9246, 0.1142, 0.538], ["Ba", 0.0478, 0.7326, 0.1899], ["Ba", 0.6533, 0.1918, 0.8691], ["O", 0.1868, 0.3409, 0.1634], ["O", 0.9975, 0.434, 0.3436], ["O", 0.4472, 0.2899, 0.1119], ["In", 0.2904, 0.0246, 0.8237], ["O", 0.0845, 0.3139, 0.7522], ["O", 0.8274, 0.2596, 0.9798], ["O", 0.0417, 0.4676, 0.9805], ["Ba", 0.5179, 0.1307, 0.6237], ["Ba", 0.3055, 0.5677, 0.6901], ["O", 0.7514, 0.1927, 0.6907], ["O", 0.7596, 0.9203, 0.4042], ["O", 0.2219, 0.4748, 0.5364], ["Ba", 0.3928, 0.8423, 0.6108], ["O", 0.712, 0.8136, 0.9777], ["O", 0.6569, 0.106, 0.0803], ["In", 0.8425, 0.3587, 0.3044], ["O", 0.7093, 0.4855, 0.0054], ["Ba", 0.5549, 0.5225, 0.8728], ["In", 0.3325, 0.9511, 0.3693], ["O", 0.4149, 0.6438, 0.9969], ["In", 0.0737, 0.4561, 0.8165], ["O", 0.5519, 0.3501, 0.785], ["O", 0.1723, 0.0004, 0.4282], ["In", 0.7817, 0.1947, 0.5253], ["Ba", 0.3306, 0.288, 0.7987], ["O", 0.6426, 0.8498, 0.2335], ["Ba", 0.6201, 0.0668, 0.3071], ["O", 0.3024, 0.8662, 0.8133], ["Ba", 0.3133, 0.228, 0.2671], ["O", 0.8463, 0.7139, 0.241], ["O", 0.7112, 0.586, 0.7292], ["O", 0.0199, 0.778, 0.9842], ["O", 0.8315, 0.9712, 0.1216], ["O", 0.483, 0.6735, 0.7172], ["Ba", 0.5598, 0.4932, 0.3956], ["Ba", 0.9786, 0.1396, 0.7447], ["In", 0.6649, 0.9338, 0.077], ["Ba", 0.0293, 0.3695, 0.5397], ["O", 0.9478, 0.9721, 0.8615], ["Ba", 0.0072, 0.1114, 0.3424], ["In", 0.0686, 0.6661, 0.5737], ["O", 0.9087, 0.397, 0.1478], ["O", 0.1766, 0.0493, 0.697], ["O", 0.7974, 0.2042, 0.2619], ["In", 0.6324, 0.694, 0.6378], ["Ba", 0.6843, 0.6359, 0.1395], ["O", 0.2327, 0.827, 0.3043], ["Ba", 0.8567, 0.5912, 0.4046], ["O", 0.9307, 0.5614, 0.596]]}, "run_times": ["r²SCAN and HSE06 on the channel's crystal in our DFT code (8 atoms): 8 s on 16 vCPUs (Intel Xeon).", "melt, quench and vibrations of the glass with PET-MAD, 6 runs (99 atoms): 694 to 1,998 s each on 4 vCPUs (AMD EPYC, Intel Xeon).", "r²SCAN relaxation of the glass in our DFT code, 6 runs (99 atoms): 405 to 1,136 s each on 16 vCPUs (Intel Xeon).", "levels of the glass in our DFT code, once with HSE06 and twice with dielectric-dependent PBE0, 6 runs (99 atoms): 442 to 890 s each on 16 vCPUs (Intel Xeon).", "melt and quench of the insulator on the channel with PET-MAD, 10 runs (268 atoms): 1,232 to 2,537 s each on 16 vCPUs (AMD EPYC).", "r²SCAN relaxation of the stack in our DFT code, 10 runs (364 atoms): 293 to 583 s each on 16 vCPUs (Intel Xeon)."]}